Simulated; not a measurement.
{"formula": "PbCd2CoF8", "space_group": "P2/m", "property": "refractive index and optical absorption", "method": {"name": "r²SCAN+U by independent particles, moved to HSE06's gap, without excitons, local fields, phonons or spin–orbit coupling", "program": "dft", "known_error": "We have no test on magnets, and in our tests on 54 other crystals with direct gaps over 1.2 eV, it missed the refractive index measured below the gap by 3% on average."}, "notes": ["In a magnet one shift for all transitions is crude, and those within an ion's own shell, which colour many such crystals, are missing. If p, d or f levels of Pb form a band edge, spin–orbit coupling mixes them, which can brighten a weak or forbidden transition, though not one that parity forbids, and can shrink the spread between polarisations.", "Spin–orbit coupling, which is left out, narrows the band gap by an estimated 0.11 eV, and may move the onsets by as much.", "The onsets share the error of HSE06's gap. In our tests on 44 magnetic insulators of 3d metals, HSE06 missed the measured gap, mostly an edge of absorption, by 0.7 eV on average, and was usually too wide.", "The remaining notes are on the crystal's structure and ground state.", "In our tests on five chlorides and bromides, the gap in r²SCAN with a U was up to 1.5 eV too narrow. We have tested no fluoride, whose gap may be several eV too narrow.", "With spin–orbit coupling a gap in r²SCAN+U is usually too narrow, so it needn't be nearer the real one than the gap without.", "r²SCAN+U can choose the wrong magnetic order, or give one to a crystal that really has none."], "caution": "The crystal's structure or ground state is in some doubt; see the notes after the results.", "values": {"refractive_index_at_long_wavelengths": 1.68, "electronic_permittivity": 2.84, "refractive_index_at_589_nm": 1.71, "refractive_index_at_589_nm_by_polarisation": {"at 24° from a": 1.7, "along b": 1.71, "at 27° from c": 1.71}, "birefringence_at_long_wavelengths": 0.012, "birefringence_at_589_nm": 0.013, "abbe_number": 43, "onset_of_direct_absorption_at_1_per_μm_eV": 4.86, "onset_above_band_gap_eV": 0.28, "onset_of_direct_absorption_at_10_per_μm_eV": 5.63, "direct_absorption_at_589_nm_per_μm": 0, "efficiency_of_an_ideal_solar_cell_0.5_μm_thick_by_direct_absorption_percent": 0.0}, "structure": {"cell": {"a": 3.948, "b": 7.517, "c": 5.418, "beta": 86.74}, "sites": [["Pb", "1a", 0, 0, 0], ["Cd", "2l", 0.5, 0.2665, 0.5], ["Co", "1b", 0, 0.5, 0], ["F", "2m", 0.5127, 0, 0.7269], ["F", "2n", 0.4621, 0.5, 0.7689], ["F", "4o", 0.023, 0.2801, 0.2501]], "relaxed_in": "r²SCAN+U (U = 2.3 eV on Co)", "starting_structure": "a calculated one from the Alexandria database"}, "ground_state": {"method": "r²SCAN+U", "program": "dft", "energy_above_hull_meV_per_atom": 53, "magnetic_order": "antiferromagnetic"}, "notes_on_the_results": {"notes": ["Every transition is moved up by 0.96 eV, which makes the least direct gap 4.64 eV, as in HSE06. The band gap in HSE06 is 4.58 eV, and without phonons nothing is absorbed between the two.", "The transition across r²SCAN+U's least direct gap is forbidden or nearly so: its Kane energy 2|p|²/m is under 0.01 eV. The first transition at that point whose mean Kane energy is 1 eV or more lies 1.00 eV higher.", "Some polarisation reaches 1 per μm at 4.83 eV, and at 5.29 eV all of them do, a spread of 0.46 eV. The first polarisation lies perpendicular to the ab plane and the last along a, 89° apart.", "Up to 12 eV, the mean ε₂, smoothed by 0.1 eV, has peaks of 1.2 at 5.8 eV and 2.8 at 8.3 eV.", "The remaining notes are on the crystal's structure and ground state.", "The crystal's relaxation moved far from the starting structure."]}, "run_times": {"this_property": ["HSE06 single point with band energies (24 atoms, 20 k-points, bands at 4 k-points, spin-polarised): 81 s on 16 vCPUs (Intel Xeon).", "r²SCAN+U single point with independent-particle optics (24 atoms, 128 k-points, 64-point k-mesh for the optics, 207 bands, k·p interpolation between the k-points, spin-polarised): 2.9 min on 16 vCPUs (Intel Xeon).", "r²SCAN+U single point with independent-particle optics (24 atoms, 128 k-points, 1 k-point for the optics, 51 empty bands, spin-polarised): 1.8 min on 16 vCPUs (Intel Xeon).", "Together these used 96 vCPU-minutes."]}}